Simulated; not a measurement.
{"formula": "ScHf2AgN", "space_group": "P4/mmm", "property": "electric field gradients and quadrupole couplings", "method": {"name": "r²SCAN", "program": "dft", "known_error": "In our tests on 74 crystals, 83 quadrupole couplings of various elements lay typically 10% from the measured ones, and within 25% four times in five, though small ones can be far off."}, "notes": ["The gradients are for atoms at rest. Vzz is the tensor's principal value of largest size. A coupling is the size of eQVzz/h, for the isotope's tabulated quadrupole moment Q (Stone, IAEA, INDC(NDS)-0833, 2021).", "Spin–orbit coupling is left out, which can move the gradients at and beside Hf. In our tests it moved some heavy elements' by next to nothing, and Bi's in Bi₂Se₃ by over half."], "caution": "Some of these results are doubtful; see the notes after them.", "structure": {"cell": {"a": 4.402, "c": 4.397}, "sites": [["Sc", "1a", 0, 0, 0], ["Hf", "2e", 0, 0.5, 0.5], ["Ag", "1c", 0.5, 0.5, 0], ["N", "1b", 0, 0, 0.5]], "relaxed_in": "r²SCAN", "starting_structure": "a calculated one from the Alexandria database"}, "values": {"sites": {"Sc": {"Vzz_1e21_V_per_m2": -5.43, "asymmetry": 0.0, "Vzz_axis": "along c (towards a neighbouring N)", "isotope": "45Sc", "quadrupole_coupling_size_MHz": 28.9, "highest_NQR_line_MHz": 6.19}, "Hf": {"Vzz_1e21_V_per_m2": -35.1, "asymmetry": 0.29, "isotope": "177Hf", "quadrupole_coupling_size_MHz": 2861, "highest_NQR_line_MHz": 608}, "Ag": {"Vzz_1e21_V_per_m2": -0.64, "asymmetry": 0.0}, "N": {"Vzz_1e21_V_per_m2": 0.36, "asymmetry": 0.0, "isotope": "14N", "quadrupole_coupling_size_MHz": 0.177, "highest_NQR_line_MHz": 0.133}}}, "ground_state": {"method": "r²SCAN", "program": "dft", "energy_above_hull_meV_per_atom": 98, "magnetic_order": "none"}, "notes_on_the_results": {"notes": ["At Hf, Ag and N, a coarser mesh of k-points may change the gradient by up to a quarter, or by 0.04 × 10²¹ V/m² where it is small."]}, "run_times": {"this_property": ["r²SCAN single point with electric field gradients, 2 runs (5 atoms): 37 s (2,000 k-points) and 65 s (4,394 k-points) on 4 vCPUs (Intel Xeon)."]}}